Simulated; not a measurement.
{"formula": "TaFeOsAl", "space_group": "F-43m", "property": "refractive index and optical absorption", "method": {"name": "r²SCAN by independent particles, moved to HSE06's gap, without excitons, local fields, phonons or spin–orbit coupling", "program": "dft", "known_error": "In our tests on 54 crystals with direct gaps over 1.2 eV, it missed the refractive index measured below the gap by 3% on average, while Abbe numbers were about a quarter too high, and absorption near the edge was often only half the measured."}, "notes": ["The onsets share the error of HSE06's gap. In our tests on eight compounds of Cr, Fe, Co or Ni without moments, HSE06's gap was always wider than the measured one, by 0.5 to 2.3 eV, about as much as it lay above plain r²SCAN's.", "The remaining notes are on the crystal's structure and ground state.", "r²SCAN puts the magnetic metals Cr, Fe and Co too low in energy beside many of their compounds, so one that has been made can seem unstable, most of all where that element is among its competing phases.", "In an intermetallic compound, boride, carbide or silicide of a transition metal, the gap in r²SCAN can be too wide as well as too narrow."], "caution": "Some of these results are doubtful; see the notes after them.", "values": {"refractive_index_at_long_wavelengths": 4.57, "electronic_permittivity": 20.8, "refractive_index_at_589_nm": 5.8, "abbe_number": null, "onset_of_direct_absorption_at_1_per_μm_eV": 1.5, "onset_above_band_gap_eV": 0.32, "onset_of_direct_absorption_at_10_per_μm_eV": 1.94, "direct_absorption_at_589_nm_per_μm": 25, "efficiency_of_an_ideal_solar_cell_0.5_μm_thick_by_direct_absorption_percent": 23.1}, "structure": {"cell": {"a": 6.056}, "sites": [["Ta", "4a", 0, 0, 0], ["Fe", "4c", 0.25, 0.25, 0.25], ["Os", "4d", 0.75, 0.75, 0.75], ["Al", "4b", 0.5, 0.5, 0.5]], "relaxed_in": "r²SCAN", "starting_structure": "a calculated one from the Open Quantum Materials Database"}, "ground_state": {"method": "r²SCAN", "program": "dft", "energy_above_hull_meV_per_atom": 7, "magnetic_order": "none"}, "notes_on_the_results": {"notes": ["Every transition is moved up by 0.68 eV, which makes the least direct gap 1.49 eV, as in HSE06. The band gap in HSE06 is 1.18 eV, and without phonons nothing is absorbed between the two.", "The transition across r²SCAN's least direct gap, at Γ, is allowed: its Kane energy 2|p|²/m is 1.17 eV, as a mean over polarisations. Several states lie at each end, and the Kane energy is summed over those at one end.", "Up to 8 eV, the mean ε₂, smoothed by 0.1 eV, has peaks of 36 at 3.5 eV and 27 at 4.6 eV.", "Light of 589 nm lies above the direct gap, so the index there is the real part of a complex one, which we haven't tested and which can change fast with the wavelength. The index doesn't rise from 656 nm to 486, where it is 5.63 and 5.39, so it has no Abbe number.", "Sunlight (AM1.5G) offers 41.1 mA/cm² above the band gap of 1.18 eV, of which a film 500 nm thick on a mirror, with no reflection at its front, absorbs 28.8 by direct transitions. With only the radiative loss of a perfect absorber with that gap, a film's efficiency would be 23.1%. With so indirect a gap a real film also absorbs with a phonon's help, as silicon does, and could be far more efficient."]}, "run_times": {"this_property": ["HSE06 single point with band energies (4 atoms, 7×7×7 k-mesh, bands at 2 k-points): 6 s on 16 vCPUs (AMD EPYC).", "r²SCAN single point with independent-particle optics (4 atoms, 8×8×8 k-mesh, 52 bands, k·p interpolation between the k-points): 14 s on 4 vCPUs (AMD EPYC).", "r²SCAN single point with independent-particle optics (4 atoms, 8×8×8 k-mesh, 1 k-point for the optics, 21 empty bands): 4 s on 4 vCPUs (AMD EPYC).", "Together these used 2.8 vCPU-minutes."]}}